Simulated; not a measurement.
{"material": "amorphous Zr₀.₇Ti₀.₃O₂ on 4H-SiC", "family": "amorphous insulators on GaN and silicon carbide", "design": {"channel": "4H-SiC", "host": "Zr", "guest": "Ti", "share": 0.3, "nitrogen": 0}, "what": "one cell of amorphous Zr₀.₇Ti₀.₃O₂", "formula": "Ti10Zr23O66", "method": "Quenched from the melt with the learned potential PET-MAD, which also gave the vibrations, and relaxed with its cell in r²SCAN (our DFT code). The gap with vibrations is from one snapshot, so its difference from the gap at rest is noisy. A gap is at Γ. It passes over one filled level for every 20 anions, and up to as many empty ones that are spread over fewer than ten atoms. The optical permittivity is from r²SCAN in VASP.", "check_against_measurements": {"summary": "Barriers for holes were compared with 18 photoemission values from three groups, mostly of simple oxides on GaN. A change of insulator within one group's values was 0.63 eV off, against 1.03 eV for predicting no change, but among the metal oxides alone it was hardly better than predicting no change. Barriers for electrons failed the same check (1.6 eV off, no better than no change), and oxynitrides, the interface's own dipole and the other properties are unchecked.", "properties": {"barrier for holes": {"bar": "missed, with an error in a change of 0.63 eV, where 0.5 was allowed and predicting no change gives 1.03", "least_change_taken_as_resolved": "0.65 eV"}}, "failed": {"barrier for electrons": "an error in a change of 1.63 eV, against a bar of 0.50 and 1.60 for predicting no change"}}, "known_limit": "Against 12 measured cases on GaN and SiC, ten of this method's conduction edges were within about 0.8 eV, as often high as low. MgO's was about 3 eV too low, and that of an oxide of Al and Ti 1.5 eV too high. So a change in the barrier for electrons between insulators was no better than predicting none.", "caveats": ["By our own rule, a cell is partly crystallised if its cations' strongest Bragg peak is over half a perfect crystal's. Glassy ones have 0.15 to 0.4 of it, and some lie between.", "The hybrid's gaps of these glasses can miss those of real films by about 2 eV either way. Silica's is 9.9 eV against a measured 8.9 (Afanas'ev and Stesmans, 2000), and MgO's barriers on GaN are 2.3 eV for holes and 0.1 for electrons, against a measured 1.2 and 2.8 (Supardan and colleagues, 2019)."], "quench_ps": 13.8, "partly_crystallised": false, "density_g_cm3": 4.837, "optical_permittivity_zz": 4.619, "gap_ev": {"r2scan": 3.453, "hse06": 4.631, "dielectric_dependent_pbe0": 5.077, "dielectric_dependent_pbe0_with_vibrations": 5.157}, "cations": {"Ti": {"anions_around": 5.8, "median_bond_angstrom": 1.925}, "Zr": {"anions_around": 6.435, "median_bond_angstrom": 2.132}}, "largest_force_left_ev_angstrom": 0.023, "structure_from_learned_potential": {"lattice_angstrom": [[10.753, 0.0, 0.0], [0.0, 10.753, 0.0], [0.0, 0.0, 10.753]], "sites_fractional": [["Ti", 0.4835, 0.9908, 0.649], ["Ti", 0.2186, 0.1287, 0.4722], ["Ti", 0.6959, 0.4465, 0.4828], ["Zr", 0.3347, 0.8369, 0.8838], ["Zr", 0.4266, 0.3327, 0.5965], ["O", 0.3705, 0.672, 0.4853], ["O", 0.9983, 0.1795, 0.3487], ["Zr", 0.5143, 0.6311, 0.3769], ["O", 0.8388, 0.3374, 0.4421], ["O", 0.4217, 0.0081, 0.811], ["O", 0.5394, 0.5135, 0.5373], ["O", 0.1707, 0.7848, 0.9721], ["O", 0.0278, 0.2204, 0.9437], ["Ti", 0.3027, 0.1101, 0.1062], ["O", 0.931, 0.8429, 0.6951], ["O", 0.9676, 0.9094, 0.9806], ["O", 0.5924, 0.9824, 0.1358], ["O", 0.5304, 0.1674, 0.6445], ["Zr", 0.9603, 0.7048, 0.5303], ["O", 0.722, 0.1774, 0.8979], ["O", 0.5935, 0.7956, 0.3291], ["O", 0.5782, 0.2929, 0.4479], ["Ti", 0.0505, 0.8331, 0.8522], ["O", 0.329, 0.4929, 0.6457], ["Zr", 0.7229, 0.7852, 0.7317], ["O", 0.9352, 0.9242, 0.4454], ["Zr", 0.0711, 0.2829, 0.1213], ["Zr", 0.8859, 0.0856, 0.9542], ["O", 0.7495, 0.9465, 0.9552], ["O", 0.4468, 0.5399, 0.2357], ["O", 0.9508, 0.6427, 0.3631], ["O", 0.0833, 0.8453, 0.2071], ["O", 0.7363, 0.4629, 0.9802], ["O", 0.9091, 0.6499, 0.0983], ["O", 0.83, 0.8955, 0.2306], ["Zr", 0.9309, 0.3962, 0.6158], ["Zr", 0.1375, 0.1664, 0.7907], ["O", 0.1331, 0.7812, 0.5287], ["O", 0.3344, 0.9373, 0.0715], ["O", 0.7292, 0.3155, 0.6393], ["Zr", 0.6964, 0.3475, 0.8274], ["O", 0.2608, 0.1409, 0.9299], ["O", 0.2776, 0.2984, 0.0886], ["O", 0.4896, 0.1677, 0.0237], ["Zr", 0.5788, 0.0211, 0.9267], ["Zr", 0.18, 0.5176, 0.7566], ["Zr", 0.2854, 0.8491, 0.4646], ["O", 0.2701, 0.4579, 0.9123], ["Zr", 0.7981, 0.7991, 0.069], ["O", 0.1841, 0.6295, 0.1833], ["O", 0.0458, 0.4608, 0.0248], ["Zr", 0.3007, 0.494, 0.1107], ["O", 0.6363, 0.9474, 0.7387], ["O", 0.335, 0.0283, 0.5423], ["O", 0.2992, 0.2767, 0.4738], ["O", 0.3086, 0.2564, 0.7333], ["O", 0.6467, 0.6888, 0.1132], ["Zr", 0.5701, 0.1522, 0.2163], ["Zr", 0.6244, 0.4812, 0.133], ["O", 0.1558, 0.4148, 0.2372], ["O", 0.4136, 0.8327, 0.6301], ["O", 0.5216, 0.8423, 0.946], ["O", 0.5187, 0.368, 0.7886], ["O", 0.047, 0.6464, 0.8244], ["O", 0.8652, 0.4351, 0.787], ["Ti", 0.4267, 0.647, 0.6545], ["Zr", 0.0028, 0.9975, 0.2691], ["Zr", 0.7333, 0.9082, 0.4024], ["O", 0.9172, 0.3781, 0.2061], ["O", 0.0957, 0.115, 0.5942], ["O", 0.0471, 0.5431, 0.5973], ["O", 0.6751, 0.5249, 0.3324], ["O", 0.9026, 0.1345, 0.1412], ["O", 0.3093, 0.6781, 0.7797], ["O", 0.8076, 0.7121, 0.8844], ["O", 0.0834, 0.3451, 0.7249], ["O", 0.593, 0.0007, 0.4986], ["O", 0.4792, 0.4269, 0.0367], ["Zr", 0.9129, 0.5506, 0.9311], ["Ti", 0.8512, 0.2459, 0.2955], ["Ti", 0.2229, 0.7912, 0.1413], ["Zr", 0.0169, 0.5477, 0.2213], ["O", 0.5793, 0.669, 0.7238], ["O", 0.1434, 0.1022, 0.1579], ["O", 0.8155, 0.0854, 0.5793], ["O", 0.1764, 0.9943, 0.3753], ["O", 0.6738, 0.3059, 0.1923], ["O", 0.3937, 0.1323, 0.2546], ["Zr", 0.4963, 0.8122, 0.1405], ["Ti", 0.9525, 0.0048, 0.6115], ["O", 0.174, 0.9292, 0.7917], ["Ti", 0.6625, 0.1681, 0.5316], ["O", 0.7596, 0.7814, 0.5406], ["Zr", 0.381, 0.2987, 0.9099], ["O", 0.8101, 0.5431, 0.5671], ["O", 0.3504, 0.8066, 0.2796], ["O", 0.7247, 0.1133, 0.3434], ["O", 0.9633, 0.0697, 0.7794], ["O", 0.3698, 0.6962, 0.0514]]}, "structure_after_r2scan": {"lattice_angstrom": [[10.911, -0.41, -0.326], [-0.41, 10.612, -0.036], [-0.326, -0.036, 10.797]], "sites_fractional": [["Ti", 0.4883, 0.0019, 0.6572], ["Ti", 0.2139, 0.1249, 0.4791], ["Ti", 0.701, 0.4331, 0.4693], ["Zr", 0.3192, 0.8571, 0.8823], ["Zr", 0.4183, 0.3402, 0.6119], ["O", 0.4007, 0.6871, 0.488], ["O", 0.0011, 0.163, 0.3635], ["Zr", 0.5485, 0.6431, 0.4002], ["O", 0.8458, 0.3276, 0.4423], ["O", 0.4291, 0.0284, 0.8143], ["O", 0.553, 0.4828, 0.5288], ["O", 0.1573, 0.7885, 0.9689], ["O", 0.0342, 0.2145, 0.9434], ["Ti", 0.3016, 0.1175, 0.1127], ["O", 0.9221, 0.8287, 0.6813], ["O", 0.9633, 0.9126, 0.9751], ["O", 0.5795, 0.9898, 0.1398], ["O", 0.5305, 0.1781, 0.6337], ["Zr", 0.9754, 0.6924, 0.5285], ["O", 0.7216, 0.1714, 0.8972], ["O", 0.598, 0.8061, 0.3155], ["O", 0.5951, 0.2715, 0.4113], ["Ti", 0.0364, 0.8279, 0.8517], ["O", 0.3274, 0.5028, 0.6513], ["Zr", 0.7166, 0.7845, 0.7215], ["O", 0.935, 0.8997, 0.4503], ["Zr", 0.0797, 0.2847, 0.1199], ["Zr", 0.8838, 0.083, 0.949], ["O", 0.7418, 0.9444, 0.9738], ["O", 0.4585, 0.5871, 0.2422], ["O", 0.9571, 0.6294, 0.3619], ["O", 0.071, 0.8353, 0.1935], ["O", 0.7305, 0.4591, 0.9676], ["O", 0.8921, 0.6301, 0.1026], ["O", 0.8312, 0.8939, 0.2325], ["Zr", 0.9293, 0.3888, 0.6184], ["Zr", 0.1334, 0.1625, 0.7926], ["O", 0.1487, 0.7684, 0.5211], ["O", 0.3252, 0.9448, 0.0644], ["O", 0.7323, 0.3034, 0.6304], ["Zr", 0.6942, 0.3353, 0.8176], ["O", 0.2608, 0.1412, 0.9298], ["O", 0.2814, 0.3009, 0.0926], ["O", 0.4922, 0.1797, 0.0302], ["Zr", 0.5769, 0.0254, 0.9461], ["Zr", 0.1793, 0.5193, 0.7655], ["Zr", 0.2947, 0.8531, 0.459], ["O", 0.273, 0.4595, 0.9184], ["Zr", 0.8075, 0.7955, 0.0693], ["O", 0.1932, 0.6387, 0.1973], ["O", 0.0419, 0.4648, 0.0252], ["Zr", 0.3107, 0.5096, 0.122], ["O", 0.6329, 0.9431, 0.7423], ["O", 0.335, 0.0339, 0.5435], ["O", 0.2981, 0.278, 0.4759], ["O", 0.3021, 0.262, 0.7373], ["O", 0.6476, 0.6956, 0.0997], ["Zr", 0.5733, 0.1657, 0.224], ["Zr", 0.6424, 0.4918, 0.1276], ["O", 0.1713, 0.4222, 0.233], ["O", 0.3922, 0.8458, 0.6475], ["O", 0.5008, 0.8458, 0.948], ["O", 0.5187, 0.3685, 0.7971], ["O", 0.0391, 0.6399, 0.8166], ["O", 0.8675, 0.4191, 0.7909], ["Ti", 0.4111, 0.6661, 0.6646], ["Zr", 0.0092, 0.9898, 0.2646], ["Zr", 0.7395, 0.9152, 0.4025], ["O", 0.9405, 0.3697, 0.2178], ["O", 0.0965, 0.1035, 0.5981], ["O", 0.0566, 0.5346, 0.5969], ["O", 0.6842, 0.5289, 0.3306], ["O", 0.9119, 0.1335, 0.1393], ["O", 0.2941, 0.688, 0.7861], ["O", 0.8162, 0.7161, 0.8765], ["O", 0.0793, 0.3381, 0.7269], ["O", 0.5817, 0.9989, 0.4967], ["O", 0.4807, 0.4395, 0.0543], ["Zr", 0.9095, 0.549, 0.9279], ["Ti", 0.8671, 0.2343, 0.2973], ["Ti", 0.2192, 0.8022, 0.1418], ["Zr", 0.0266, 0.551, 0.2187], ["O", 0.5664, 0.6662, 0.7268], ["O", 0.1442, 0.1032, 0.1627], ["O", 0.8073, 0.0565, 0.5579], ["O", 0.1731, 0.9875, 0.3765], ["O", 0.6887, 0.3144, 0.1853], ["O", 0.3967, 0.1374, 0.2559], ["Zr", 0.4938, 0.8037, 0.142], ["Ti", 0.9493, 0.9952, 0.6076], ["O", 0.1548, 0.9358, 0.7887], ["Ti", 0.6615, 0.1614, 0.5197], ["O", 0.7095, 0.7685, 0.5306], ["Zr", 0.3824, 0.3047, 0.92], ["O", 0.8196, 0.5379, 0.5653], ["O", 0.3454, 0.8341, 0.2753], ["O", 0.7298, 0.1052, 0.3345], ["O", 0.9469, 0.0671, 0.771], ["O", 0.3495, 0.6995, 0.0517]]}, "run_times": ["r²SCAN and HSE06 on the channel's crystal in our DFT code (8 atoms): 8 s on 16 vCPUs (Intel Xeon).", "melt, quench and vibrations of the glass with PET-MAD, 6 runs (99 atoms): 1,515 to 1,631 s each on 4 vCPUs (AMD EPYC).", "r²SCAN relaxation of the glass in our DFT code, 6 runs (99 atoms): 95 to 451 s each on 16 vCPUs (AMD EPYC, Intel Xeon).", "levels of the glass in our DFT code, once with HSE06 and twice with dielectric-dependent PBE0, 6 runs (99 atoms): 178 to 382 s each on 16 vCPUs (AMD EPYC, Intel Xeon).", "melt and quench of the insulator on the channel with PET-MAD, 10 runs (270 atoms): 602 to 2,351 s each on 16 vCPUs (AMD EPYC, Intel Xeon).", "r²SCAN relaxation of the stack in our DFT code, 10 runs (366 atoms): 251 to 427 s each on 16 vCPUs (Intel Xeon)."]}